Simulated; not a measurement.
{"formula": "TiGeO4", "space_group": "P2_1/c", "property": "large polarons", "method": {"name": "r²SCAN, by Fröhlich's model and Feynman's solution of it, from the band masses, the Born charges and the vibrations at Γ", "program": "dft", "known_error": "In our tests on six simple semiconductors and halides, the electrons' coupling lay within 20% of the value that follows from measurements in five (listed by Devreese, arXiv:cond-mat/0004497) and was half of it in CuCl (whose measured phonon we took from memory), and holes, edges of d or f bands and compounds of Pb, Bi or Po weren't tested."}, "notes": ["Masses are in electron masses, at the polar phonons' energy from each band edge, and α is the Fröhlich coupling. The model leaves out short-range forces, which can trap a carrier whatever its α.", "The remaining notes are on the crystal's structure and ground state.", "The gap in r²SCAN is typically 20 to 30% too narrow, by our tests."], "caution": "Some of these results are doubtful; see the notes after them.", "structure": {"cell": {"a": 5.373, "b": 4.492, "c": 5.347, "beta": 113.47}, "sites": [["Ti", "2a", 0, 0, 0], ["Ge", "2d", 0.5, 0, 0.5], ["O", "4e", 0.1603, 0.1864, 0.3554], ["O", "4e", 0.3534, 0.7023, 0.6571]], "relaxed_in": "r²SCAN", "starting_structure": "a calculated one from the Alexandria database"}, "values": {"electron_frohlich_coupling": 2.93, "electron_polaron_binding_meV": 230, "electron_polaron_mass_m_e": 2.7, "hole_frohlich_coupling": 3.09, "hole_polaron_binding_meV": 243, "hole_polaron_mass_m_e": 3.3, "mean_longitudinal_polar_phonon_meV": 75}, "ground_state": {"method": "r²SCAN", "program": "dft", "energy_above_hull_meV_per_atom": 46, "magnetic_order": "none"}, "notes_on_the_results": {"notes": ["ε∞ is 5.56 and ε₀ is 131, and 1/ε∞ − 1/ε₀, as a mean over directions, is 0.171. The longitudinal polar modes that screen most lie between 30 and 99 meV. One mean stands for them only roughly.", "Electrons, at Γ: the conductivity mass is 1.4, and α uses ⟨√m⟩² = 1.5. Summed over the polar modes, α is 2.93, and with a mean phonon of 75 meV the length √(ħ/2mω) is 5.8 Å. That is only a few atomic spacings, so the model's values are rough, and the carrier may well trap itself and hop. The polaron is bound by 230 meV, and its mass is 2.7.", "Holes, at Γ: the conductivity mass is 1.7, and α uses ⟨√m⟩² = 1.7. Summed over the polar modes, α is 3.09, and with a mean phonon of 75 meV the length √(ħ/2mω) is 5.5 Å. The polaron is bound by 243 meV, and its mass is 3.3. So heavy a carrier, with so short a length, may really be a small polaron, which this model doesn't describe."]}, "run_times": {"this_property": ["r²SCAN DFPT Γ-point phonons, permittivity and Born charges with their ground state (12 atoms, 120 k-points, further k-points of its own for the field's response): 38 s on 16 vCPUs (AMD EPYC).", "r²SCAN DFPT Γ-point phonons with their ground state (12 atoms, 480 k-points): 62 s on 16 vCPUs (AMD EPYC).", "r²SCAN single point with band energies (12 atoms, 72 k-points, bands at 105 k-points): 14 s on 4 vCPUs (AMD EPYC).", "Together these used 28 vCPU-minutes."]}}